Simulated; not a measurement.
{"reaction": "GeCl3(NHMe) → GeHCl3 + HN=CH2", "what": "β-Hydride elimination from NHMe in trichloro(methylamino)germane, in the gas", "ligands": {"NHMe": "methylamido"}, "about": "Each species is calculated as one uncharged molecule in vacuum, in its lowest form found, whatever its form in a real solid, liquid or vapour. Molecules are chosen to fill series, and some have never been made.", "series": ["β-Hydride elimination from NHMe in MCl3(NHMe), in the gas", "β-Hydride elimination from X in GeCl3X, in the gas", "β-Hydride elimination from NHMe in Ge(NHMe)Z3, in the gas"], "method": {"program": "The DFT code, in Gaussian basis sets, with all electrons and scalar relativity (X2C).", "structures": "Shapes, conformers and spins were searched with the learned potential OrbMol-v2. The lowest few of each spin were then relaxed in PBE0-D3(BJ), which also gave the harmonic vibrations. That used x2c-TZVPPall on C and H, and the energies' basis on other atoms.", "energies": "Single points on those structures, each with a search for lower electronic states, in x2c-TZVPPall (quadruple zeta from K on) with added diffuse functions, and with no counterpoise correction. Open shells are unrestricted, and so is a singlet where that lowers it. Each species has the spin that is lowest in ωB97M-V, which is the main method. ωB97M(2) is a double hybrid.", "CCSD(T)": "On restricted Hartree–Fock orbitals, in x2c-TZVPPall, plus MP2's change on going to x2c-QZVPPall with added diffuse functions. Hf to Hg instead have cc-pwCVTZ-PP and cc-pwCVQZ-PP, with core potentials. The valence is correlated, with any shells just under it, and the rest is frozen. It isn't extrapolated to a complete basis.", "thermal_terms": "An ideal gas at 1 bar, of rigid rotors with PBE0-D3(BJ)'s unscaled harmonic vibrations. The entropy of modes under about 100 cm⁻¹ is damped by Grimme's formula. Only one conformer counts, so entropies and free energies of floppy molecules are rough. All the methods share these terms, and the spin–orbit shift.", "charges_and_bond_orders": "Intrinsic charges and spin populations come from the DFT code's own form of intrinsic atomic orbitals, and bond orders are Wiberg–Mayer indices in similar orbitals.", "spin_orbit_coupling": "Only degenerate radicals' first-order lowering is counted, from their PBE0 orbitals, or for a free atom from the DFT code's built-in PBE atom."}, "check_against_measurements": "This kind of step is unchecked, as the check had no such case. On 16 measured enthalpies of reductive elimination (of H2, CH4, SiH4 or a halogen, mostly from groups 13 and 14), ωB97M-V is off by a mean of 11 kJ/mol (3.7%), and passes the marks that were set beforehand.", "check_of_the_search": "Of 139 random reactions that were searched again, with 2.5 times the effort and other random starts, 0 of 263 species and 2 of 32 saddles came out over 4 kJ/mol lower. The largest fall in a barrier was 41 kJ/mol (13%). The reaction enthalpies moved by a mean of 0.1 kJ/mol (0.04%). That leaves out 1 whose repeat hadn't ended.", "products_less_reactants": {"enthalpy_at_298_K_kJ_per_mol": {"ωB97M-V": 128.8, "PBE0-D3(BJ)": 140.2, "r²SCAN-D4": 135.2, "ωB97M(2)": 131.9, "CCSD(T)": 127.3}, "agreement": "The 5 values agree on its sign. They span 13 kJ/mol, or 10% of ωB97M-V's.", "its_parts_kJ_per_mol": {"ωB97M-V electronic energy": 144.7, "spin–orbit shift": 0.0, "PBE0-D3(BJ) zero-point energy": -17.3, "heating to 298 K": 1.3}, "PBE0-D3(BJ)_entropy_at_298_K_J_per_mol_K": 149, "ωB97M-V_Gibbs_energy_at_1_bar_kJ_per_mol": {"298 K": 84, "500 K": 53, "700 K": 22}, "D3(BJ)_dispersion's_part_of_PBE0's_value_kJ_per_mol": 10.4}, "barrier": {"path": "One step, in the reactant's spin, in which a hydrogen moves from the ligand's β carbon to the centre, through a four-membered ring. No other mechanism was searched, and one may be faster.", "search": "It's the lowest found in 16 tries with the learned potential OrbMol-v2, refined in PBE0-D3(BJ). It was followed downhill to both sides in PBE0-D3(BJ) too.", "check_against_measurements": "This reaction counts as unchecked, as the check had too few cases like it. A check on 9 measured activation energies (of β-hydride elimination from alkyls of B, Al and Ga, and of the decay of SiH4, Si2H6 and GeH4) missed its marks, as only 5 gave a saddle in PBE0. With ωB97M-V added for such saddles, 9 of the same cases give one, and ωB97M-V is off by a mean of 10 kJ/mol (6.3%), and most on Si2H6, whose saddle lies under its products. Its changes between like molecules are 83% off, and too few are clear for a verdict.", "from_the_separate_reactants_to_the_saddle_without_tunnelling": {"enthalpy_at_298_K_kJ_per_mol": {"ωB97M-V": 318.4, "PBE0-D3(BJ)": 309.8, "r²SCAN-D4": 298.5, "ωB97M(2)": 325.0, "CCSD(T)": 324.7}, "agreement": "The 5 values agree on its sign. They span 27 kJ/mol, or 8% of ωB97M-V's.", "its_parts_kJ_per_mol": {"ωB97M-V electronic energy": 333.8, "spin–orbit shift": 0.0, "PBE0-D3(BJ) zero-point energy": -13.6, "heating to 298 K": -1.8}, "PBE0-D3(BJ)_entropy_at_298_K_J_per_mol_K": -13, "ωB97M-V_Gibbs_energy_at_1_bar_kJ_per_mol": {"298 K": 322, "500 K": 324, "700 K": 327}, "D3(BJ)_dispersion's_part_of_PBE0's_value_kJ_per_mol": -1.7}, "saddle_in_PBE0-D3(BJ)": {"imaginary_wavenumber_cm⁻¹": 800, "breaking": [{"bond": "C–H", "length_Å": 1.839, "order": 0.21}, {"bond": "Ge–N", "length_Å": 1.951, "order": 0.57}], "forming": [{"bond": "Ge–H", "length_Å": 1.693, "order": 0.54}], "moving_hydrogen's_intrinsic_charge_e": -0.16, "centre's_intrinsic_charge_e": 1.0, "atoms_Å": "Ge 0.000 0.000 0.000; Cl -0.474 -0.146 -2.134; Cl -0.449 1.134 1.814; Cl 1.951 0.933 -0.306; C -0.635 -2.284 0.531; N 0.555 -1.742 0.681; H -1.123 -2.850 1.323; H -1.521 -0.694 0.268; H -1.016 -2.419 -0.476; H 0.936 -1.737 1.617"}}, "rates": {"method": "Transition-state theory for this one path, with no tunnelling or recrossing. It's capped where the step or its reverse would outrun the collisions of hard spheres 5 Å across. It's the forward rate alone, in the high-pressure limit, so a small molecule at a reactor's pressure can be far slower, and a surface far faster. The rates aren't checked against measurements, and an error of 10 kJ/mol changes one 8-fold at 300 °C. The methods share their entropies, whose error can be tenfold too, and isn't in the spread.", "200 °C": {"log10_of_the_rate_per_s": {"ωB97M-V": -22.8, "PBE0-D3(BJ)": -21.8, "r²SCAN-D4": -20.6, "ωB97M(2)": -23.5, "CCSD(T)": -23.5}, "spread_across_methods_in_powers_of_ten": 2.9, "in_ωB97M-V": {"set_by": "the saddle", "ΔH_kJ_per_mol": 318, "log10_of_the_prefactor_of_exp(−ΔH/RT)_per_s": 12.3}}, "300 °C": {"log10_of_the_rate_per_s": {"ωB97M-V": -16.6, "PBE0-D3(BJ)": -15.8, "r²SCAN-D4": -14.8, "ωB97M(2)": -17.2, "CCSD(T)": -17.1}, "spread_across_methods_in_powers_of_ten": 2.4, "in_ωB97M-V": {"set_by": "the saddle", "ΔH_kJ_per_mol": 317, "log10_of_the_prefactor_of_exp(−ΔH/RT)_per_s": 12.4}}, "400 °C": {"log10_of_the_rate_per_s": {"ωB97M-V": -12.2, "PBE0-D3(BJ)": -11.5, "r²SCAN-D4": -10.6, "ωB97M(2)": -12.7, "CCSD(T)": -12.7}, "spread_across_methods_in_powers_of_ten": 2.1, "in_ωB97M-V": {"set_by": "the saddle", "ΔH_kJ_per_mol": 317, "log10_of_the_prefactor_of_exp(−ΔH/RT)_per_s": 12.4}}}, "species": [{"species": "GeCl3(NHMe)", "name": "trichloro(methylamino)germane", "formula": "CH4Cl3GeN", "spin": "singlet", "starts_relaxed": {"by the learned potential": 16, "by DFT, until clearly higher": 1}, "in_PBE0-D3(BJ)": {"bonds_to_the_centre": [{"ligand": "Cl", "count": 2, "distances_Å": {"Ge–Cl": 2.123}, "bond_order": 0.88, "relaxed_force_constant_N_per_m": 264, "ligand's_intrinsic_charge_e": -0.28}, {"ligand": "Cl", "count": 1, "distances_Å": {"Ge–Cl": 2.141}, "bond_order": 0.84, "relaxed_force_constant_N_per_m": 243, "ligand's_intrinsic_charge_e": -0.31}, {"ligand": "NHMe", "count": 1, "distances_Å": {"Ge–N": 1.794}, "bond_order": 0.91, "relaxed_force_constant_N_per_m": 351, "ligand's_intrinsic_charge_e": -0.24}], "angles_degrees": {"Cl–Ge–Cl": [106, 108, 111], "Cl–Ge–N": [108, 109, 115]}, "centre's_charge_e": {"intrinsic": 1.12, "Bader": 2.04}, "dipole_moment_D": 2.6, "highest_filled_level_eV": -7.83, "orbital_gap_eV": 6.26, "zero_point_energy_kJ_per_mol": 154.6, "entropy_at_298_K_J_per_mol_K": 407, "strongest_harmonic_infrared_bands_[cm⁻¹,km/mol]": [[431, 71], [448, 100], [520, 102], [1122, 80], [3027, 50]], "atoms_Å": "Ge 0.000 0.000 0.000; Cl -0.949 0.489 -1.835; Cl -1.035 1.092 1.523; Cl 2.023 0.635 -0.012; C -1.303 -2.455 0.380; N -0.024 -1.781 0.212; H -1.777 -2.271 1.349; H -1.988 -2.128 -0.403; H -1.160 -3.529 0.258; H 0.684 -2.091 0.863"}}, {"species": "GeHCl3", "name": "trichlorogermane", "formula": "HCl3Ge", "spin": "singlet", "starts_relaxed": {"by the learned potential": 16, "by DFT, until clearly higher": 3}, "in_PBE0-D3(BJ)": {"bonds_to_the_centre": [{"ligand": "H", "count": 1, "distances_Å": {"Ge–H": 1.516}, "bond_order": 0.87, "relaxed_force_constant_N_per_m": 286, "ligand's_intrinsic_charge_e": -0.07}, {"ligand": "Cl", "count": 3, "distances_Å": {"Ge–Cl": 2.123}, "bond_order": 0.9, "relaxed_force_constant_N_per_m": 267, "ligand's_intrinsic_charge_e": -0.28}], "angles_degrees": {"Cl–Ge–Cl": [108], "Cl–Ge–H": [110, 111]}, "centre's_charge_e": {"intrinsic": 0.92, "Bader": 1.84}, "dipole_moment_D": 1.48, "highest_filled_level_eV": -9.39, "orbital_gap_eV": 7.68, "zero_point_energy_kJ_per_mol": 32.2, "entropy_at_298_K_J_per_mol_K": 329, "strongest_harmonic_infrared_bands_[cm⁻¹,km/mol]": [[178, 7], [416, 12], [444, 189], [702, 101], [2209, 36]], "atoms_Å": "Ge 0.000 0.000 0.000; H 1.104 -0.833 -0.620; Cl 0.609 2.025 0.188; Cl -0.490 -0.735 1.931; Cl -1.747 -0.065 -1.206"}}, {"species": "HN=CH2", "name": "methanimine", "formula": "CH3N", "smiles": "C=N", "spin": "singlet"}], "run_times": ["search over shapes, conformers and spins, with the learned potential OrbMol-v2, 3 runs (5 to 10 atoms): 15 to 32 s each on 4 vCPUs (AMD EPYC).", "PBE0-D3(BJ) relaxations and vibrations, in the DFT code, 3 runs (5 to 10 atoms): 31 to 344 s each on 4 vCPUs (AMD EPYC).", "single points in four functionals, with PBE0's charges and bond orders, in the DFT code, 4 runs (5 to 10 atoms): 21 to 118 s each on 4 vCPUs (AMD EPYC).", "CCSD(T) in a triple-zeta basis, and MP2 in a quadruple-zeta one, in the DFT code, 2 runs (10 atoms): 72 to 73 s each on 16 vCPUs (AMD EPYC).", "CCSD(T) in a triple-zeta basis, and MP2 in a quadruple-zeta one, in the DFT code (5 atoms): 20 s on 8 vCPUs (AMD EPYC).", "CCSD(T) in a triple-zeta basis, and MP2 in a quadruple-zeta one, in the DFT code (5 atoms): 10 s on 4 vCPUs (AMD EPYC).", "search for the saddle point, with the learned potential OrbMol-v2 (10 atoms): 153 s on 4 vCPUs (AMD EPYC).", "PBE0-D3(BJ) saddle search and vibrations, in the DFT code (10 atoms): 604 s on 4 vCPUs (AMD EPYC)."]}